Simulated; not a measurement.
{"formula": "Sr2LaIrO6", "space_group": "R-3", "property": "magnetic moments under pressure", "method": {"name": "r²SCAN, from cells of slightly less and more volume with the shape and atoms relaxed, at 0 K", "program": "dft", "known_error": "In our tests of r²SCAN on three strongly magnetic metals, the net moment's fall with pressure was within 12% of the measured one in two of them, but three times too small in YFe₂, and in 29 crystals whose d ln m/d ln V was 1 or more, another meta-GGA found no magnetic order in half, and typically differed by a factor of two in the rest."}, "notes": ["The values leave out spin–orbit coupling.", "The remaining notes are on the crystal's structure and ground state.", "Without a U, r²SCAN can turn an insulating oxide or halide with moments into a metal.", "The magnetic orders were compared without spin–orbit coupling, which is strong on Ir, and can change which is lowest.", "r²SCAN can give a metal moments that are too large, or that the real one lacks, and can choose the wrong order."], "caution": "The crystal's structure or ground state is in some doubt; see the notes after the results.", "structure": {"cell": {"a": 6.058, "c": 13.977}, "sites": [["Sr", "6c", 0, 0, 0.2637], ["La", "3a", 0, 0, 0], ["Ir", "3b", 0, 0, 0.5], ["O", "18f", 0.0402, 0.4351, 0.2467]], "relaxed_in": "r²SCAN", "starting_structure": "a calculated one, made by putting other elements into a structure from the Materials Project or the Crystallography Open Database and relaxing it with the learned potential PET-OMat"}, "values": {"log_moment_slope_with_log_volume": 0.04, "hydrostatic_bulk_modulus_GPa": 128}, "ground_state": {"method": "r²SCAN", "program": "dft", "energy_above_hull_meV_per_atom": 40, "magnetic_order": "ferromagnetic"}, "notes_on_the_results": {"notes": ["With 2% less and more volume (steps of 0.02 in ln V), and the shape and atoms relaxed, in the same magnetic order, the pressure changes by +2.67 and −2.45 GPa, which is a bulk modulus of 128 GPa. Each 1% of volume changes a by 0.26% and c by 0.47%.", "The integral of the spin density's size, which is 0.21 μB per atom, changes by −0.08% when squeezed and by +0.09% when stretched, so d ln m/d ln V is 0.04. The net moment doesn't change.", "The remaining notes are on the crystal's structure and ground state.", "Another structure of this formula, one built by analogy with a form of Sr₂CeIrO₆, in space group P2_1/c, lies 6 meV per atom below the crystal.", "The Ir ions lie on a symmetry axis and, by a rough count from the net moment, may have their d level partly filled. Uniform strains that split it led to no clearly lower state, but no run started from a Jahn–Teller distortion that alternates from ion to ion. So r²SCAN could have missed a gap that needs such a distortion, or an order of the orbitals or charges.", "Spin–orbit coupling takes the ground state's density of states at the Fermi level from 0.17 to 0.20 per eV per atom.", "By the formula's charges, its Ir has four 5d electrons, and in an octahedron spin–orbit coupling usually leaves such an ion with no moment (J = 0). So the real crystal may well have no moments on Ir, and no order of them. In our tests K₂OsBr₆ and Ba₂YIrO₆ kept their moments even with the coupling, though both are really non-magnetic (Warzanowski et al., doi:10.1103/PhysRevB.108.125120, 2023; and Hammerath et al., arXiv:1707.06027, 2017)."]}, "run_times": {"this_property": ["r²SCAN relaxation in a fixed cell, 5 runs (10 atoms, 640 k-points, spin-polarised): from 23 s (2 steps) to 32 s (4 steps) on 16 vCPUs (AMD EPYC), summing to 2.3 min."]}}